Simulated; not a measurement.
{"formula": "Li2NpPuBr8", "space_group": "P-1", "property": "refractive index and optical absorption", "method": {"name": "r²SCAN+rVV10 by independent particles, moved to HSE06's gap, without excitons, local fields, phonons or spin–orbit coupling", "program": "dft", "known_error": "We have no test on magnets, and in our tests on 54 other crystals with direct gaps over 1.2 eV, it missed the refractive index measured below the gap by 3% on average."}, "notes": ["Spin–orbit coupling, which is left out, splits a partly filled f shell, and may change the gap and this spectrum markedly.", "The onsets share the error of HSE06's gap. We have no test on such magnets, and in our tests on four magnetic dioxides of actinides HSE06 missed the measured gap by 0.3 eV on average.", "Coordinates of k are in the reciprocal axes of the conventional cell.", "The remaining notes are on the crystal's structure and ground state.", "A partly filled 5f shell has several states in r²SCAN, and a calculation can end in one that is up to 0.1 eV per atom above the lowest, with another gap and another ranking of the magnetic orders.", "The ground state's moments on neptunium and plutonium are the spins alone, without the orbital moments that spin–orbit coupling brings. The real moments on neptunium and plutonium, and their order, may be quite different, or they may vanish.", "r²SCAN puts the filled 5f levels of neptunium and plutonium too high and the empty ones too low, so the real gap may be much wider than r²SCAN's, as it was by 1.5 to 2 eV in our tests of three dioxides.", "r²SCAN+rVV10 can choose the wrong magnetic order, or give one to a crystal that really has none."], "caution": "The crystal's structure or ground state is in some doubt; see the notes after the results.", "values": {"refractive_index_at_long_wavelengths": 1.86, "electronic_permittivity": 3.46, "refractive_index_at_589_nm": 1.92, "refractive_index_at_589_nm_by_polarisation": {"at 41° from a": 1.84, "at 47° from b": 1.92, "at 16° from c": 1.99}, "birefringence_at_long_wavelengths": 0.1, "birefringence_at_589_nm": 0.149, "abbe_number": null, "onset_of_direct_absorption_at_1_per_μm_eV": 2.66, "onset_above_band_gap_eV": 0.07, "onset_of_direct_absorption_at_10_per_μm_eV": 2.93, "direct_absorption_at_589_nm_per_μm": 0, "efficiency_of_an_ideal_solar_cell_0.5_μm_thick_by_direct_absorption_percent": 6.6}, "structure": {"cell": {"a": 6.42, "b": 6.703, "c": 8.496, "alpha": 90.65, "beta": 90.98, "gamma": 92.12}, "sites": [["Li", "2i", 0.5001, 0.4991, 0.2501], ["Np", "1a", 0, 0, 0], ["Pu", "1b", 0, 0, 0.5], ["Br", "2i", 0.246, 0.8307, 0.2517], ["Br", "2i", 0.2477, 0.8355, 0.7496], ["Br", "2i", 0.2736, 0.344, 0.9949], ["Br", "2i", 0.2734, 0.3408, 0.4968]], "relaxed_in": "r²SCAN+rVV10", "starting_structure": "a calculated one from the Alexandria database"}, "ground_state": {"method": "r²SCAN+rVV10", "program": "dft", "energy_above_hull_meV_per_atom": 71, "magnetic_order": "ferromagnetic", "kind_of_order_is_decided_in_this_method": false}, "notes_on_the_results": {"notes": ["Every transition is moved up by 1.84 eV, which makes the least direct gap 2.66 eV, as in HSE06. The band gap in HSE06 is 2.59 eV, and without phonons nothing is absorbed between the two.", "The transition across r²SCAN+rVV10's least direct gap, at the zone-boundary point k = (0, 0, 0.5), is forbidden or nearly so: its Kane energy 2|p|²/m is under 0.01 eV. No transition at that point up to 3.0 eV higher has a mean Kane energy of 1 eV.", "Some polarisation reaches 1 per μm at 2.66 eV, and at 2.79 eV all of them do, a spread of 0.13 eV. The first polarisation lies at 23° from c and the last nearly perpendicular to the bc plane, 87° apart.", "Up to 10 eV, the mean ε₂, smoothed by 0.1 eV, has peaks of 0.57 at 2.9 eV, 0.57 at 4.1 eV, 1.1 at 5.8 eV and 3.9 at 7.6 eV.", "The mean index rises by 0.0786 from 656 to 486 nm, for an Abbe number of 11.7, which doesn't count, since the crystal absorbs at or near those wavelengths.", "The mean indices, the absorption, its onsets and the efficiency are from n and k averaged over the three principal polarisations, whose permittivities are the eigenvalues of the complex tensor. The electronic permittivity is the mean of those eigenvalues in the static limit, and so needn't be the mean index squared.", "Sunlight (AM1.5G) offers 5.2 mA/cm² above the band gap of 2.59 eV, of which a film 500 nm thick on a mirror, with no reflection at its front, absorbs 3.2 by direct transitions. With only the radiative loss of a perfect absorber with that gap, a film's efficiency would be 6.6%. That is as uncertain as the absorption near the edge.", "The shift exceeds the gap that it corrects, so the strength of the absorption near the edge is uncertain. Where that absorption is strong, the index is uncertain too, even at long wavelengths. A first run for the transitions at the least direct gap, which isn't listed, settled in another electronic state. It was repeated from the ground state's saved density, and its time includes finding that density again. That density is from an SCF without the optical output, with a smearing of 0.05 eV, starting moments of up to 4.80 μB (the ground state's reach 4.80) and the setting mixing: {negative_modes: turned}. The listed iterations are the optical run's alone. In a magnet one shift for all transitions is crude, and those within an ion's own shell, which colour many such crystals, are missing. With Np and Pu, spin–orbit coupling could lower the edge by anything from almost nothing to about 1.2 eV, and no value from this spectrum is corrected for that. If p, d or f levels of Np and Pu form a band edge, spin–orbit coupling mixes them, which can brighten a weak or forbidden transition, though not one that parity forbids, and can shrink the spread between polarisations. r²SCAN+rVV10 misplaces the f levels of Np and Pu, so the transitions from or to them are unreliable.", "The remaining notes are on the crystal's structure and ground state.", "The magnetic order is undecided, since the states that were compared may fill their orbitals differently."]}, "run_times": {"this_property": ["HSE06 single point with band energies, 2 runs (12 atoms, 24 k-points, bands at 5 k-points, spin-polarised): 6.0 to 8.5 min each on 16 vCPUs (AMD EPYC).", "PBEsol+U single point, with its SCF unconverged (12 atoms, 8 k-points, spin-polarised): 33 s on 4 vCPUs (AMD EPYC).", "PBEsol+U single point, 2 runs (12 atoms, 8 k-points, spin-polarised): 9 to 56 s each on 4 vCPUs (AMD EPYC).", "PBEsol+U search for the lowest filling of the orbitals (12 atoms, 8 k-points, spin-polarised, light settings): 70 s on 4 vCPUs (AMD EPYC).", "r²SCAN+rVV10 single point with independent-particle optics, 2 runs (12 atoms, 108 k-points, spin-polarised): 13 min (89 empty bands, k·p interpolation between the k-points) and 24 min (1 k-point for the optics, 44 empty bands) on 16 vCPUs.", "Together these used 14 vCPU-hours."]}}